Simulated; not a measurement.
{"formula": "Nb6MnSn", "space_group": "Pm-3", "property": "plasma frequency and Fermi velocity", "method": {"name": "r²SCAN", "program": "The DFT code and BoltzTraP2 26.3.1", "known_error": "In our tests on 28 metals, its plasma frequencies missed the measured ones by 13% in the median and were mostly too high, most of all in the magnets Fe and FeSn, at 1.7 and 2.6 times the measured."}, "notes": ["BoltzTraP2 interpolated the bands from 589 irreducible k-points. The sums over the Fermi surface are at 300 K, without spin–orbit coupling. The plasma frequency is Drude's, unscreened. All electrons are taken to have one mean free path λ, which isn't calculated. Correlations that make electrons heavier are left out.", "These are the figures of the magnetic order that is given, and can change much with that order.", "The remaining notes are on the crystal's structure and ground state.", "r²SCAN can give a metal moments that are too large, or that the real one lacks, and can choose the wrong order."], "structure": {"cell": {"a": 5.237}, "sites": [["Nb", "6f", 0.2418, 0, 0.5], ["Mn", "1a", 0, 0, 0], ["Sn", "1b", 0.5, 0.5, 0.5]], "relaxed_in": "r²SCAN", "starting_structure": "a calculated one from the Alexandria database"}, "values": {"plasma_frequency_eV": 2.84, "rms_fermi_velocity_1e5_m_per_s": 2.47, "resistivity_times_mean_free_path_1e-16_ohm_m2": 17.4, "spin_polarisation_of_current_percent": 62}, "ground_state": {"method": "r²SCAN", "program": "dft", "energy_above_hull_meV_per_atom": 14, "magnetic_order": "ferromagnetic"}, "notes_on_the_results": {"notes": ["The mean plasma frequency is 2.56 eV for the majority spin and 1.24 eV for the minority spin, which add in squares. In these sums the two spins have 0.73 and 0.18 states per eV and atom, with root-mean-square velocities of 2.49 and 2.39 × 10⁵ m/s. With one relaxation time, the current's spin polarisation is 62%, in favour of the majority spin."]}, "run_times": {"this_property": ["r²SCAN single point with band energies, 7 runs (8 atoms, 686 k-points, spin-polarised): from 7 s (bands at 38 k-points) to 23 s (bands at 320 k-points) on 16 vCPUs (AMD EPYC), summing to 2.0 min.", "BoltzTraP2, band interpolation and Boltzmann transport, 4 runs (8 atoms, 16 bands): from 4 s (38 irreducible k-points) to 10 s (589 irreducible k-points) on 4 vCPUs (AMD EPYC), summing to 24 s.", "Together these used 33 vCPU-minutes."]}}